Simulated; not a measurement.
{"formula": "LiIr5Be6", "space_group": "Immm", "property": "electric field gradients and quadrupole couplings", "method": {"name": "r²SCAN", "program": "dft", "known_error": "These runs use's own PAW data, which differ from the ground state's."}, "notes": ["The gradients are for atoms at rest. Vzz is the tensor's principal value of largest size. A coupling is the size of eQVzz/h, for the isotope's tabulated quadrupole moment Q (Stone, IAEA, INDC(NDS)-0833, 2021). A site's number counts its element's sites in the structure's order.", "Spin–orbit coupling is left out, which can move the gradients at and beside Ir. In our tests it moved some heavy elements' by next to nothing, and Bi's in Bi₂Se₃ by over half."], "caution": "Some of these results are doubtful; see the notes after them.", "values": {"sites": {"Li": {"Vzz_1e21_V_per_m2": -0.07, "asymmetry": 0.87, "isotope": "7Li", "quadrupole_coupling_size_MHz": 0.064, "highest_NQR_line_MHz": 0.036}, "Ir1": {"Vzz_1e21_V_per_m2": 27.6, "asymmetry": 0.23, "Vzz_axis": "along b", "isotope": "191Ir", "quadrupole_coupling_size_MHz": 544, "highest_NQR_line_MHz": 274}, "Ir2": {"Vzz_1e21_V_per_m2": 5.45, "asymmetry": 0.34, "Vzz_axis": "along a", "isotope": "191Ir", "quadrupole_coupling_size_MHz": 108, "highest_NQR_line_MHz": 54.8}, "Ir3": {"Vzz_1e21_V_per_m2": -15.1, "asymmetry": 0.03, "Vzz_axis": "along b", "isotope": "191Ir", "quadrupole_coupling_size_MHz": 299, "highest_NQR_line_MHz": 149}, "Be1": {"Vzz_1e21_V_per_m2": 0.19, "asymmetry": 0.12, "isotope": "9Be", "quadrupole_coupling_size_MHz": 0.249, "highest_NQR_line_MHz": 0.125}, "Be2": {"Vzz_1e21_V_per_m2": 0.17, "asymmetry": 0.12, "isotope": "9Be", "quadrupole_coupling_size_MHz": 0.213, "highest_NQR_line_MHz": 0.107}}}, "structure": {"cell": {"a": 3.914, "b": 5.634, "c": 11.622}, "sites": [["Li", "2a", 0, 0, 0], ["Ir", "2d", 0.5, 0, 0.5], ["Ir", "4i", 0, 0, 0.3305], ["Ir", "4j", 0.5, 0, 0.1521], ["Be", "4h", 0, 0.2229, 0.5], ["Be", "8l", 0, 0.2625, 0.1729]], "relaxed_in": "r²SCAN", "starting_structure": "a calculated one from the Alexandria database"}, "ground_state": {"method": "r²SCAN", "program": "dft", "energy_above_hull_meV_per_atom": 9, "magnetic_order": "none"}, "notes_on_the_results": {"notes": ["By Löwdin's projections in the DFT code, Ir1's d orbitals hold 8.02 electrons, and dxy + dx²−y² − (dxz + dyz)/2 − dz² is −0.27, with z along the axis of Vzz; Ir2's d orbitals hold 7.93 electrons, and dxy + dx²−y² − (dxz + dyz)/2 − dz² is +0.01, with z along the axis of Vzz; Ir3's d orbitals hold 8.02 electrons, and dxy + dx²−y² − (dxz + dyz)/2 − dz² is +0.08, with z along the axis of Vzz. These counts move charge from anions to cations, so they compare only between sites with like neighbours, and to about 0.03 electron. A positive imbalance makes Vzz more positive, but uneven p orbitals, which aren't counted, often outweigh it.", "The gradient at Ir1, Ir2 and Ir3 is less sure than the known error says.", "At Li, Be1 and Be2, a coarser mesh of k-points may change the gradient by up to a quarter, or by 0.04 × 10²¹ V/m² where it is small.", "Where the asymmetry is near 1, Vzz's sign and axis say little."]}, "run_times": {"this_property": ["r²SCAN single point with electric field gradients (12 atoms, 1,536 k-points): 38 s on 4 vCPUs (Intel Xeon).", "r²SCAN single point with electric field gradients on a coarser k-mesh as a check (12 atoms, 648 k-points): 39 s on 4 vCPUs (Intel Xeon).", "r²SCAN single point (12 atoms, 648 k-points): 28 s on 4 vCPUs (Intel Xeon).", "Together these used 7.0 vCPU-minutes."]}}